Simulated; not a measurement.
{"formula": "Ru2GaSn", "space_group": "Fm-3m", "property": "orbital make-up of the electronic states", "method": {"name": "r²SCAN, with Löwdin's projections of the states", "program": "our DFT code", "known_error": "In our tests on 61 crystals, our DFT code and VASP agreed within 0.05 eV on a centre and 1 point on a share nine times in ten, but another choice of orbitals often changes a share by 10 to 60% of itself, and typically moves a centre by 0.1 eV, or by 0.3 for an early metal's d and 0.7 for a metal's p."}, "notes": ["Our DFT code projects the states on free atoms' orbitals, made orthogonal by Löwdin's method, and our own script averages over energy, so counts and shares are approximate.", "A shell's centre is the mean energy of the middle 80% of its filled states, over all its element's atoms, and its marks are the means around their 10% and 90% points. Its count includes its share of the bonds, so a formally empty shell has one too.", "Energies are from the Fermi level, and states are counted down to −12 eV, or −17 for Ga 4s, Ga 4p, Sn 5s and Sn 5p. A shell may have gaps between its marks, so its centre is a mean and needn't be a level. Weight in a distant band can pull a mark far out, and the centre too.", "Densities of states are of both spins, and are converged to about 5%, except beside narrow peaks and in dips. Those at the Fermi level are averaged over about 0.1 eV, so beside a steep edge they take in its tail.", "The rest of the states lies in shells that aren't named, such as most elements' outer s, or in no orbital, as between the atoms. Most metals' empty p shells aren't projected on, so their neighbours' counts and shares take in part of that weight.", "These states are calculated without spin–orbit coupling, which would split Sn 5p."], "structure": {"cell": {"a": 6.209}, "sites": [["Ru", "8c", 0.25, 0.25, 0.25], ["Ga", "4a", 0, 0, 0], ["Sn", "4b", 0.5, 0.5, 0.5]], "relaxed_in": "r²SCAN", "starting_structure": "a calculated one from the Alexandria database"}, "values": {"filled_shells": {"Ru 4d": {"electrons_per_atom": 7.6, "centre_eV": -2.06, "lower_mark_eV": -5.0, "upper_mark_eV": -0.5}, "Ga 4s": {"electrons_per_atom": 1.0, "centre_eV": -7.38, "lower_mark_eV": -9.8, "upper_mark_eV": -4.1}, "Ga 4p": {"electrons_per_atom": 2.0, "centre_eV": -4.09, "lower_mark_eV": -8.8, "upper_mark_eV": -1.2}, "Sn 5s": {"electrons_per_atom": 1.1, "centre_eV": -8.64, "lower_mark_eV": -10.4, "upper_mark_eV": -5.4}, "Sn 5p": {"electrons_per_atom": 2.4, "centre_eV": -4.32, "lower_mark_eV": -7.7, "upper_mark_eV": -1.6}}, "states_at_the_fermi_level_per_eV_per_atom": 0.31, "mean_states_per_eV_per_atom_in_ranges_from_the_fermi_level": {"−1.5 to 0 eV": 1.14, "−0.3 to 0 eV": 0.67, "0 to 0.3 eV": 0.25, "0 to 1.5 eV": 0.24}, "shares_at_the_fermi_level_percent": {"Ru 4d": 74, "Ga 4p": 8, "Sn 5p": 8, "Ga 4s": 2, "Sn 5s": 2, "the rest": 6}, "states_at_the_fermi_level_per_eV_per_atom_of_its_element": {"Ru 4d": 0.45, "Ga 4s": 0.026, "Ga 4p": 0.099, "Sn 5s": 0.022, "Sn 5p": 0.098}}, "ground_state": {"method": "r²SCAN", "program": "our DFT code", "energy_above_hull_meV_per_atom": 20, "magnetic_order": "none"}, "notes_on_the_results": {"notes": ["Within 1.5 eV of the Fermi level the density of states, per eV and atom and averaged over about 0.1 eV, is highest (1.70) at −0.80 eV. It stays above half of that from −2.23 to −0.23 eV, which reaches beyond those 1.5 eV. Within 1.5 eV of the Fermi level it is lowest (0.19) at +1.00 eV."]}, "run_times": {"this_property": ["Our DFT code, r²SCAN single point with density of states (4 atoms, 10×10×10 k-mesh, 18×18×18 k-mesh for the density of states): 14 s on 4 vCPUs (Intel Xeon)."]}}